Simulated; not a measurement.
{"formula": "RhGeTe", "space_group": "Pbca", "property": "point defect", "of": {"defect": "interstitial H"}, "method": {"name": "r²SCAN supercell at one k-point, searched from several starting structures in PBEsol, corrected for its size, and set against HSE06's band edges", "program": "VASP 6.6.1, with our DFT code for the band edges and the permittivity, and pydefect 0.10.1 for the correction", "known_error": "Hydrogen's levels were 0.07 eV from measured ones on average in eight semiconductors; formation energies were 0.5 eV off for Schottky and Frenkel pairs, nearly all in halides, and a like calculation of neutral oxygen vacancies was 0.8 eV off."}, "notes": ["Charges from +1 to −1 were calculated, in a supercell of 96 atoms whose images lie 12.8 Å apart. There, at one mean-value k-point, away from Γ, VASP relaxed 14 defect structures with PBEsol, and then, with r²SCAN, the best at each charge that the defect held. A relaxation stops, often at its first step in the second functional, once it is predicted to gain under 4 meV more in the first or 8 meV in the second, and that gain is counted. One that runs out of steps may have up to 50 meV left. The size correction (after Kumagai and Oba) uses a static permittivity of 26 to 29 by axis, from our DFT code's perturbation theory with r²SCAN. That functional gives this crystal a direct gap of only 0.49 eV, so the permittivity is a rough one, from a coarse k-mesh that avoids the points of high symmetry.", "This method can miss carriers that trap themselves on low-spin Co in its oxides, so it may miss one on Rh here, and a shallow level may in truth be deep.", "H₂ is taken as no richer than at 1000 K and 1 bar, and all else is at 0 K.", "Only its likeliest places were calculated, so a lower one may have been missed. Only the nearest neighbours are listed, so longer bonds may be left out."], "caution": "Some of these results are doubtful; see the notes after them.", "structure": {"cell": {"a": 6.39, "b": 6.423, "c": 11.611}, "sites": [["Rh", "8c", 0.0035, 0.1126, 0.1105], ["Ge", "8c", 0.1549, 0.7322, 0.5699], ["Te", "8c", 0.1161, 0.5022, 0.8261]], "relaxed_in": "r²SCAN", "starting_structure": "a calculated one from the Materials Project"}, "values": {"host_band_gap_eV": 0.66, "stable_charges": [1, 0], "transition_levels": [{"charges": "+1/0", "above_valence_band_eV": 0.65, "below_conduction_band_eV": 0.01, "kind": "shallow donor"}], "formation_energy_with_fermi_level_at_valence_band_top_eV": {"+1": 0.84, "0": 1.5}, "formation_energy_with_fermi_level_in_mid_gap_eV": 1.17, "growth_for_these_energies": {"favours_the_defect": "most", "chemical_potentials_from_elements_at_0_K_eV": {"H": -0.71}, "in_equilibrium_with": ["H₂ gas at 1000 K and 1 bar"]}}, "ground_state": {"method": "r²SCAN", "program": "our DFT code", "energy_above_hull_meV_per_atom": 0, "magnetic_order": "none"}, "notes_on_the_results": {"notes": ["Aligned by the mean electrostatic potential, HSE06's valence-band top lies 0.21 eV below r²SCAN's, and its conduction-band bottom 0.08 eV above r²SCAN's, whose gap is 0.37 eV with the supercell's settings. These values leave out spin–orbit coupling, which hardly changes the ground state's gap. Unless it is said below, a deep level stays put while those edges move, so its depth changes by that edge's shift.", "The level (+1/0) is shallow: no deeper state of its electron was found by a search that began in PBEsol, and a hydrogen-like model with a calculated band mass of 0.51 free-electron masses binds it by under 0.01 eV.", "At a charge of +1, it has 2 Rh at 1.69 to 1.80 Å.", "With the Fermi level at the valence-band top, the formation energy is 3.45 eV at a charge of −1. By these runs that charge is never stable, and in a larger cell the defect may not keep it.", "The remaining notes are on the crystal's structure and ground state.", "The ground state's band edges weren't searched for again with spin–orbit coupling, so its gap with that may be too wide.", "In r²SCAN, a gap as narrow as this crystal's is often half the real one, or less."]}, "run_times": {"this_property": ["Our DFT code, r²SCAN single point (24 atoms, 18 k-points): 15 s on 4 vCPUs (Intel Xeon 6975P-C).", "Our DFT code, HSE06 single point with band energies (24 atoms, 54 k-points, bands at 5 k-points): 7.0 min on 32 vCPUs (AMD EPYC).", "Our DFT code, HSE06 single point (24 atoms, 54 k-points): 3.8 min on 32 vCPUs (AMD EPYC).", "Our DFT code, r²SCAN single point with band energies (24 atoms, 75 k-points, bands at 4 k-points): 35 s on 4 vCPUs (Intel Xeon 6975P-C).", "Our DFT code, r²SCAN DFPT permittivity and Born charges with their ground state (24 atoms, 18 k-points): 9.4 min on 16 vCPUs (AMD EPYC).", "Our DFT code, r²SCAN DFPT Γ-point phonons with their ground state (24 atoms, 18 k-points): 90 min on 16 vCPUs (AMD EPYC).", "pydefect, finite-size charge corrections, 14 runs: 2 to 3 s each on 4 vCPUs (AMD EPYC), summing to 37 s.", "Its runs, timed or not, include those on the perfect crystal, and any on an element, but not those behind its hull of competing phases."]}}